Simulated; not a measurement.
{"property": "formation energy and charge levels of a defect in a 2D semiconductor or insulator", "host": "monolayer WS₂ (2H) under 2% biaxial compression", "formula": "WS2", "defect": "an adatom of Hf", "symbol": "Hf_ad", "series": ["Adatoms on monolayer WS₂ under 2% biaxial compression, with what is put in changing", "Hf_ad in monolayer WS₂, with the biaxial strain changing"], "method": "Plane-wave PAW DFT in our DFT code, on a free-standing monolayer that repeats only in its plane, with no symmetry and no vibrations. r²SCAN+rVV10 made 90 rough relaxations in a cell of 48 sites at one k-point, from different sites, remade bonds, random moves and net spins, and from the lowest neutral shapes among 120 relaxations in a learned potential. The search had no starts from the learned potential PET-MAD. In 3,051 other cases its starts gave a neutral form over 0.1 eV (4% of a typical gap) below the other first starts' in 1.0%, and such a form of another defect in 2.4%. That test covered only neutral states. r²SCAN+rVV10 relaxed the lowest few at each charge in the main cell of 108 sites at Γ, and HSE06, which has no dispersion here, relaxed the lowest few of those, and each charge's shape at the next. r²SCAN+rVV10 also tried HSE06's lowest. rev-vdW-DF2 relaxed only r²SCAN+rVV10's lowest, or failing that HSE06's. Each of these three functionals has its own lattice, which is strained and held. Forces were brought under 0.025 eV/Å. The charges from −2 to +2 were tried. The screened hybrid is a single point on HSE06's structure. It is r²SCAN with a share of exact exchange that follows the sheet's calculated screening, from 7% at short range to 100% at long range. Spin–orbit coupling is only in the values that name it, which are single points with any moment along the normal. Each listed charge's lowest state in the main cell was tested by our DFT code's search for lower electronic states. A charged cell is corrected to a lone defect by our own form of the dielectric-slab correction (after Komsa and others, Phys. Rev. X 4, 031044), with r²SCAN+rVV10's static polarisabilities and the far atoms' potentials.", "lab_check_and_known_error": "This kind missed its lab check for levels, sites and ionisation energies, and passed it for the type of doping. The levels were measured by tunnelling in Mo and W dichalcogenides on substrates, while these sheets are free, and are themselves uncertain by 0.1 to 0.35 eV. With spin–orbit shifts added, HSE06's one-electron levels missed 21 measured depths by 0.30 eV on average (14% of the gap, against a mark of 10%), mostly by being shallower, and ordered 87% of clearly different pairs rightly. Its charge transition levels missed 12 by 0.29 eV (15%), the screened hybrid's by 0.27 (14%), and both ordered only 55% rightly. HSE06 had the measured type of doping in 24 of 26 cases, and the site, shape or spin in 10 of 14, some of them measured on thicker crystals, and two hosts' ionisation energies missed by 3% on average. Before doubtful measurements were set aside those were 25 of 29, 10 of 15 and, for three hosts, 6%. No formation energy was checked against a measurement. In r²SCAN+rVV10, and mostly in Mo and W dichalcogenides, a cell about twice as large moved formation energies and levels by 0.02 eV on average (under 1% of the mean energy or gap), though a shallow carrier's can move by 0.2. In that functional VASP repeated 49 formation energies to 0.02 eV on average (0.7% of their mean size), and 99 levels to under 0.01 eV (0.3% of the gap). In 59 cases from across this kind, a search with three times the starts found an HSE06 state that was over 0.1 eV lower (4% of a typical gap) at 10 of 195 charges, by up to 0.85 eV, though at none in a Mo or W dichalcogenide.", "definitions": "A defect counts as named while its guests stay near their sites and no other atom leaves its own by most of a bond. Other defects of the same atoms, such as swaps, weren't searched in full. Charge transition levels are thermodynamic, between the lowest shapes and spins found at each charge, and include the weakly screened energy of charging a sheet in vacuum. Of the band gaps, only the screened hybrid's and G₀W₀'s have that energy too, so a level just beyond another method's edge (a negative depth) can be inside a free sheet's gap. The screened hybrid's depths can be a few tenths of an eV too large, as its gap is mostly wider than G₀W₀'s and lacks spin–orbit coupling. A substrate or a dielectric would narrow the gap, and make donors and acceptors shallower. A carrier spreads over the cell if its mean weight on the outer half of the atoms is over 60% of that on all. A charge that is only such a carrier isn't counted, and a method that doesn't hold a charge has no value for its levels. A defect that is positive at mid-gap acts as a donor, and one that is negative as an acceptor, while a neutral one may still be a deep trap. There two charges are given where a level lies within 0.1 eV, and a neutral defect's spread carrier counts as given up. The screening length is 2π times the in-plane polarisability. One-electron levels are Kohn–Sham eigenvalues above that method's valence band, aligned by the far atoms with no charge correction. They're among the ten bands on either side of the last filled one, less those that spread over the cell. Without spin or spin–orbit coupling each holds two electrons. HSE06's solid reservoirs have r²SCAN+rVV10's cells, which are scaled to its own minimum unless they hold layers, chains or molecules. In a limit that is rich in one of the host's elements, the monolayer sets the other's, and no further compound is considered. A method in which the monolayer is unstable against its elements has no such limits. Heights count from the bent sheet, and nearest atoms are in Å from the defect's middle, with z along the normal. Moments are Hirshfeld's. A small v is a vacancy.", "notes": ["In HSE06 and r²SCAN+rVV10 neutral Hf_ad is metastable, since the same atoms are lower as another defect, which is described at the end. No barrier between them was calculated, and no other neutral value is of that form.", "Hf_ad(0) has another spin within 0.05 eV in HSE06, so its spin is undecided.", "In HSE06 the level to the charge -2 lies well inside the conduction band, and isn't listed.", "In the screened hybrid the charge +2 is stable over less than 0.15 eV, which is within the method's error."], "host_values": {"lattice_constants_Å": {"HSE06": [3.096], "r²SCAN+rVV10": [3.107], "rev-vdW-DF2": [3.11]}, "bonds_in_HSE06_Å": {"W–S": [2.39]}, "band_gap_eV": {"HSE06": 2.55, "screened hybrid": 3.12, "r²SCAN+rVV10": 2.11, "rev-vdW-DF2": 1.87, "r²SCAN+rVV10 with spin–orbit coupling": 1.76}, "valence_band_from_the_vacuum_eV": {"HSE06": -6.03, "screened hybrid": -6.36, "r²SCAN+rVV10": -5.87, "rev-vdW-DF2": -5.84, "r²SCAN+rVV10 with spin–orbit coupling": -5.65}, "static_screening_length_in_r²SCAN+rVV10_Å": 36.9, "formation_energy_eV_per_formula_unit": {"HSE06": -2.7, "r²SCAN+rVV10": -2.5, "rev-vdW-DF2": -2.45}}, "formation_energy_when_neutral_eV": {"caution": "Some of these results are doubtful; see the notes after them.", "from hcp Hf": {"HSE06": 4.73, "r²SCAN+rVV10": 4.54, "rev-vdW-DF2": 4.45}, "notes_on_the_results": {"caution": ["At the charge 0 the same atoms were 2.4 eV lower as another defect, in HSE06, which isn't counted."]}}, "energy_released_as_the_free_neutral_atom_joins_the_sheet_eV": {"HSE06": 1.38, "r²SCAN+rVV10": 2.15, "rev-vdW-DF2": 2.03}, "charge_with_the_Fermi_level_at_mid_gap": {"HSE06": "+1", "screened hybrid": "+1", "r²SCAN+rVV10": "+1", "rev-vdW-DF2": "+1 or 0"}, "charges_stable_within_the_gap": {"HSE06": [1, 0], "screened hybrid": [2, 1, 0, -1]}, "charge_transition_levels": [{"transition": "(+2/+1)", "from_the_vacuum_eV": {"HSE06": -6.2, "screened hybrid": -6.27, "r²SCAN+rVV10": -6.3, "rev-vdW-DF2": -6.46, "r²SCAN+rVV10 with spin–orbit coupling": -6.29}, "above_the_valence_band_eV": {"HSE06": -0.17, "screened hybrid": 0.08, "r²SCAN+rVV10": -0.43, "rev-vdW-DF2": -0.61, "r²SCAN+rVV10 with spin–orbit coupling": -0.64}, "below_the_conduction_band_eV": {"HSE06": 2.72, "screened hybrid": 3.04, "r²SCAN+rVV10": 2.54, "rev-vdW-DF2": 2.48, "r²SCAN+rVV10 with spin–orbit coupling": 2.4}}, {"transition": "(+1/0)", "caution": "Some of these results are doubtful; see the notes after them.", "from_the_vacuum_eV": {"HSE06": -4.47, "screened hybrid": -4.55, "r²SCAN+rVV10": -4.64, "rev-vdW-DF2": -4.83, "r²SCAN+rVV10 with spin–orbit coupling": -4.66}, "above_the_valence_band_eV": {"HSE06": 1.56, "screened hybrid": 1.8, "r²SCAN+rVV10": 1.23, "rev-vdW-DF2": 1.01, "r²SCAN+rVV10 with spin–orbit coupling": 1.0}, "below_the_conduction_band_eV": {"HSE06": 0.99, "screened hybrid": 1.32, "r²SCAN+rVV10": 0.88, "rev-vdW-DF2": 0.86, "r²SCAN+rVV10 with spin–orbit coupling": 0.76}, "notes_on_the_results": {"caution": ["At the charge 0 the same atoms were 2.4 eV lower as another defect, in HSE06, which isn't counted."]}}, {"transition": "(0/-1)", "caution": "Some of these results are doubtful; see the notes after them.", "from_the_vacuum_eV": {"HSE06": -3.46, "screened hybrid": -3.55, "r²SCAN+rVV10": -3.65, "rev-vdW-DF2": -3.85, "r²SCAN+rVV10 with spin–orbit coupling": -3.68}, "above_the_valence_band_eV": {"HSE06": 2.57, "screened hybrid": 2.8, "r²SCAN+rVV10": 2.21, "rev-vdW-DF2": 2.0, "r²SCAN+rVV10 with spin–orbit coupling": 1.98}, "below_the_conduction_band_eV": {"HSE06": -0.02, "screened hybrid": 0.32, "r²SCAN+rVV10": -0.11, "rev-vdW-DF2": -0.12, "r²SCAN+rVV10 with spin–orbit coupling": -0.21}, "notes_on_the_results": {"caution": ["At the charge 0 the same atoms were 2.4 eV lower as another defect, in HSE06, which isn't counted."]}}], "agreement_of_the_methods": "HSE06, r²SCAN+rVV10 and rev-vdW-DF2 agree on the sign of the formation energy from the elements, and span 0.28 eV, or 6% of the largest. HSE06, screened hybrid, r²SCAN+rVV10 and rev-vdW-DF2 agree on its charge at mid-gap, though a level lies close to there. From the vacuum, the 4 functionals' (+2/+1) levels span 0.26 eV, or 10% of HSE06's gap. From the vacuum, the 4 functionals' (+1/0) levels span 0.36 eV, or 14% of HSE06's gap. From the vacuum, the 4 functionals' (0/-1) levels span 0.39 eV, or 15% of HSE06's gap.", "states": [{"charge": 2, "method": "HSE06", "net_spin_μB": 2, "structure": "One Hf lies 1.62 Å beyond the sheet's outer plane of atoms, in line with a site of W along the normal, with 3 S at 2.44 Å and 1 W at 3.20 Å.", "largest_moments_μB": ["Hf 1.43", "S 0.07", "S 0.07", "S 0.07"], "Bader_charges_e": ["Hf +1.56"], "one_electron_levels_in_the_gap_eV": {"HSE06": ["0.20 (×2): up, filled, 52% on Hf, 25% on S, 23% on W", "1.33: up, empty, 46% on Hf, 31% on S, 23% on W", "1.84 (×2): up, empty, 37% on S, 33% on W, 31% on Hf", "2.16: up, empty, 65% on Hf, 20% on S, 15% on W", "1.79: down, empty, 36% on S, 33% on Hf, 31% on W", "2.01 (×2): down, empty, 39% on S, 36% on W, 25% on Hf", "2.07 (×2): down, empty, 40% on S, 40% on W, 19% on Hf", "2.48: down, empty, 43% on W, 35% on Hf, 22% on S"], "r²SCAN+rVV10 with spin–orbit coupling": ["0.12: filled", "0.73: empty", "1.13: empty", "1.17: empty", "1.23: empty", "1.28 (×2): empty", "1.42 (×2): empty", "1.63: empty"]}, "charge_correction_eV": 3.89, "nearest_atoms": ["Hf 0.00 0.00 3.23", "S 0.00 1.83 1.62", "S -1.59 -0.92 1.62", "S 1.59 -0.92 1.62", "W 0.00 0.00 0.03"]}, {"charge": 1, "method": "HSE06", "net_spin_μB": 3, "structure": "One Hf lies 1.75 Å beyond the sheet's outer plane of atoms, in line with a site of W along the normal, with 3 S at 2.52 Å and 1 W at 3.31 Å.", "largest_moments_μB": ["Hf 2.00", "S 0.11", "S 0.11", "S 0.11", "W 0.06", "W 0.06", "W 0.06"], "Bader_charges_e": ["Hf +1.15"], "one_electron_levels_in_the_gap_eV": {"HSE06": ["0.73 (×2): up, filled, 61% on Hf, 23% on S, 16% on W", "1.00: up, filled, 56% on Hf, 26% on S, 18% on W", "2.19 (×2): up, empty, 41% on S, 36% on W, 23% on Hf", "2.42: up, empty, 36% on Hf, 32% on S, 32% on W", "2.14: down, empty, 42% on S, 37% on W, 21% on Hf", "2.34 (×2): down, empty, 47% on S, 44% on W, 9% on Hf", "2.38 (×2): down, empty, 48% on S, 46% on W, 5% on Hf"], "r²SCAN+rVV10 with spin–orbit coupling": ["0.43: filled", "0.52: filled", "0.65: filled", "1.43: empty", "1.47: empty", "1.57 (×3): empty", "1.67: empty", "1.71: empty"]}, "charge_correction_eV": 0.98, "nearest_atoms": ["Hf 0.00 0.00 3.36", "S 0.00 1.83 1.63", "S 1.58 -0.91 1.63", "S -1.58 -0.91 1.63", "W 0.00 0.00 0.05"], "next_states_found": [{"higher_by_eV": {"HSE06": 0.25}, "net_spin_μB": 1, "structure": "One Hf lies 1.77 Å beyond the sheet's outer plane of atoms, in line with a site of W along the normal, with 3 S at 2.51 and 2.54 (×2) Å and 1 W at 3.32 Å."}]}, {"charge": 0, "method": "HSE06", "net_spin_μB": 4, "structure": "One Hf lies 1.67 Å beyond the sheet's outer plane of atoms, in line with a site of W along the normal, with 3 S at 2.42, 2.45 and 2.49 Å and 1 W at 3.24 Å.", "largest_moments_μB": ["Hf 2.05", "W 0.28", "S 0.19", "W 0.17", "S 0.16", "W 0.15", "S 0.14"], "Bader_charges_e": ["Hf +1.08"], "one_electron_levels_in_the_gap_eV": {"HSE06": ["1.13: up, filled, 52% on Hf, 27% on S, 21% on W", "1.18: up, filled, 51% on Hf, 28% on S, 22% on W", "1.27: up, filled, 55% on Hf, 26% on S, 19% on W", "1.72: up, filled, 38% on S, 37% on W, 25% on Hf", "2.33: up, empty, 43% on S, 38% on W, 19% on Hf", "2.31: down, empty, 45% on S, 40% on W, 14% on Hf", "2.46: down, empty, 50% on S, 47% on W"], "r²SCAN+rVV10 with spin–orbit coupling": ["0.80: filled", "0.85: filled", "0.89: filled", "1.35: filled", "1.58: empty", "1.67 (×2): empty"]}, "nearest_atoms": ["Hf 0.00 0.00 3.29", "S -1.61 -0.87 1.70", "S 1.63 -0.85 1.67", "S 0.04 1.87 1.64", "W 0.02 0.04 0.05"], "next_states_found": [{"higher_by_eV": {"HSE06": 0.01}, "net_spin_μB": 2, "structure": "One Hf lies 1.80 Å beyond the sheet's outer plane of atoms, in line with a site of W along the normal, with 3 S at 2.53 Å and 1 W at 3.35 Å."}]}, {"charge": -1, "method": "HSE06", "net_spin_μB": 5, "structure": "One Hf lies 1.62 Å beyond the sheet's outer plane of atoms, in line with a site of W along the normal, with 3 S at 2.41 Å and 1 W at 3.21 Å.", "largest_moments_μB": ["Hf 2.12", "W 0.50", "S 0.21", "S 0.21", "S 0.21", "W 0.16", "W 0.16"], "Bader_charges_e": ["Hf +1.01"], "one_electron_levels_in_the_gap_eV": {"HSE06": ["1.42: up, filled, 56% on Hf, 25% on S, 19% on W", "1.46 (×2): up, filled, 43% on Hf, 31% on S, 26% on W", "1.90 (×2): up, filled, 39% on S, 38% on W, 24% on Hf"], "r²SCAN+rVV10 with spin–orbit coupling": ["0.96: filled", "1.10: filled", "1.13: filled", "1.45: filled", "1.50: filled"]}, "charge_correction_eV": 0.83, "nearest_atoms": ["Hf 0.00 0.00 3.24", "S 0.00 1.86 1.70", "S 1.61 -0.93 1.70", "S -1.61 -0.93 1.70", "W 0.00 0.00 0.03"], "next_states_found": [{"higher_by_eV": {"HSE06": 0.06}, "net_spin_μB": 3, "structure": "One Hf lies 1.70 Å beyond the sheet's outer plane of atoms, in line with a site of W along the normal, with 3 S at 2.41 and 2.48 (×2) Å and 1 W at 3.24 Å."}, {"higher_by_eV": {"HSE06": 0.11}, "net_spin_μB": 1, "structure": "One Hf lies 1.71 Å beyond the sheet's outer plane of atoms, in line with a site of W along the normal, with 3 S at 2.41 and 2.46 (×2) Å and 1 W at 3.22 Å."}]}], "lowest_neutral_shapes_of_the_search": [{"method": "r²SCAN+rVV10, roughly, in the small cell", "above_the_lowest_eV": 0.0, "net_spin_μB": 4, "structure": "One Hf lies 1.67 Å beyond the sheet's outer plane of atoms, in line with a site of W along the normal, with 3 S at 2.42 and 2.46 (×2) Å and 1 W at 3.24 Å."}, {"method": "r²SCAN+rVV10, roughly, in the small cell", "above_the_lowest_eV": 0.72, "net_spin_μB": 4, "structure": "One Hf lies 1.99 Å beyond the sheet's outer plane of atoms, in a hollow, with 3 S at 2.58 and 2.65 (×2) Å and 2 W at 4.02 Å."}], "the_same_neutral_atoms_as_another_defect": {"lower_by_eV": {"HSE06": 2.42, "r²SCAN+rVV10": 2.28}, "method": "HSE06", "net_spin_μB": 0, "structure": "One S lies 2.62 Å beyond the sheet's outer plane of atoms, leaning from its nearest atom, with 1 Hf at 2.22 Å. One Hf lies 0.74 Å outwards and 0.63 Å sideways from a site of S, with 5 S at 2.22, 2.60 (×2) and 3.21 (×2) Å and 4 W at 2.88 (×2), 3.28 and 3.71 Å."}, "run_times": ["r²SCAN+rVV10 single point in our DFT code (48 atoms): 15 s on 4 vCPUs (AMD EPYC).", "r²SCAN+rVV10 rough relaxations of the search, up to eight in turn, in our DFT code, 17 runs (49 atoms): 149 to 7,550 s each on 4 vCPUs (AMD EPYC 9755).", "relaxations with a learned potential, and not DFT (49 atoms): 8 s on one shared H100.", "r²SCAN+rVV10 single point in our DFT code, 7 runs (108 to 109 atoms): 39 to 214 s each on 16 vCPUs (AMD EPYC 9755, Intel Xeon).", "r²SCAN+rVV10 relaxation in our DFT code, 15 runs (109 atoms): 104 to 486 s each on 16 vCPUs (AMD EPYC 9755, Intel Xeon Platinum 8488C).", "HSE06 single point in our DFT code (108 atoms): 9 s on one H200.", "HSE06 relaxation in our DFT code, 12 runs (109 atoms): 17 to 48 s each on one H100.", "r²SCAN+rVV10 search for a lower electronic state in our DFT code, 6 runs (109 atoms): 310 to 492 s each on 16 vCPUs (AMD EPYC 9755).", "HSE06 search for a lower electronic state in our DFT code, 6 runs (109 atoms): 30 to 58 s each on one H100.", "screened hybrid single point in our DFT code (108 atoms): 482 s on 16 vCPUs (AMD EPYC).", "screened hybrid single point with a search for a lower electronic state in our DFT code, 5 runs (109 atoms): 67 to 100 s each on one H100.", "rev-vdW-DF2 single point in our DFT code (108 atoms): 51 s on 16 vCPUs (AMD EPYC 9755).", "rev-vdW-DF2 relaxation with a search for a lower electronic state in our DFT code, 5 runs (109 atoms): 211 to 298 s each on 16 vCPUs (AMD EPYC 9755).", "r²SCAN+rVV10 spin–orbit single point in our DFT code (108 atoms): 10 s on one H100.", "r²SCAN+rVV10 spin–orbit single point with a search for a lower electronic state in our DFT code, 5 runs (109 atoms): 31 to 54 s each on one H100."]}